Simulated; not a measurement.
{"formula": "CuCd2Cl6", "space_group": "C2/m", "property": "refractive index and optical absorption", "method": {"name": "r²SCAN+rVV10 by independent particles, moved to HSE06's gap, without excitons, local fields, phonons or spin–orbit coupling", "program": "dft", "known_error": "We have no test on magnets, and in our tests on 54 other crystals with direct gaps over 1.2 eV, it missed the refractive index measured below the gap by 3% on average."}, "notes": ["The onsets share the error of HSE06's gap. In our tests on 44 magnetic insulators of 3d metals, HSE06 missed the measured gap, mostly an edge of absorption, by 0.7 eV on average, and was usually too wide.", "Coordinates of k are in the reciprocal axes of the conventional cell.", "The remaining notes are on the crystal's structure and ground state.", "Without a U, the gap in r²SCAN+rVV10 of a compound with moments on an open d shell can be several times too narrow.", "r²SCAN+rVV10 can choose the wrong magnetic order, or give one to a crystal that really has none."], "caution": "Some of these results are doubtful; see the notes after them.", "values": {"refractive_index_at_long_wavelengths": 1.88, "electronic_permittivity": 3.53, "refractive_index_at_589_nm": 1.97, "refractive_index_at_589_nm_by_polarisation": {"at 15° from c": 1.92, "at 29° from a": 1.99, "along b": 2.0}, "birefringence_at_long_wavelengths": 0.058, "birefringence_at_589_nm": 0.079, "abbe_number": null, "onset_of_direct_absorption_at_1_per_μm_eV": 2.39, "onset_above_band_gap_eV": 0.15, "onset_of_direct_absorption_at_10_per_μm_eV": 3.57, "direct_absorption_at_589_nm_per_μm": 0, "efficiency_of_an_ideal_solar_cell_0.5_μm_thick_by_direct_absorption_percent": 10.9}, "structure": {"cell": {"a": 13.127, "b": 3.788, "c": 8.69, "beta": 104.05}, "sites": [["Cu", "2a", 0, 0, 0], ["Cd", "4i", 0.3218, 0, 0.6853], ["Cl", "4i", 0.0291, 0, 0.2691], ["Cl", "4i", 0.3196, 0, 0.3801], ["Cl", "4i", 0.3672, 0, 0.9862]], "relaxed_in": "r²SCAN+rVV10", "starting_structure": "a calculated one from the Alexandria database"}, "ground_state": {"method": "r²SCAN+rVV10", "program": "dft", "energy_above_hull_meV_per_atom": 37, "magnetic_order": "ferromagnetic", "kind_of_order_is_decided_in_this_method": false}, "notes_on_the_results": {"notes": ["Every transition is moved up by 1.90 eV, which makes the least direct gap 2.39 eV, as in HSE06. The band gap in HSE06 is 2.24 eV, and without phonons nothing is absorbed between the two.", "The transition across r²SCAN+rVV10's least direct gap, at the zone-boundary point k = (0, 0, 0.5), is forbidden or nearly so: its Kane energy 2|p|²/m is under 0.01 eV. No transition at that point up to 3.0 eV higher has a mean Kane energy of 1 eV.", "Some polarisation reaches 1 per μm at 2.39 eV, but from 2.97 to 3.31 eV none does, and only at 3.55 eV do they all. The first polarisation lies along b and the last at 4° from c, 90° apart. In between, the strongest absorption falls back to 0.00 per μm, at 3.15 eV.", "Up to 9 eV, the mean ε₂, smoothed by 0.1 eV, has peaks of 0.87 at 2.7 eV, 1.3 at 3.7 eV, 1.0 at 5.0 eV and 0.91 at 5.5 eV.", "The mean index rises by 0.1163 from 656 to 486 nm, for an Abbe number of 8.4, which doesn't count, since the crystal absorbs at or near those wavelengths.", "Sunlight (AM1.5G) offers 10.0 mA/cm² above the band gap of 2.24 eV, of which a film 500 nm thick on a mirror, with no reflection at its front, absorbs 6.2 by direct transitions. With only the radiative loss of a perfect absorber with that gap, a film's efficiency would be 10.9%. That is as uncertain as the absorption near the edge.", "The shift exceeds the gap that it corrects, so the strength of the absorption near the edge is uncertain. Where that absorption is strong, the index is uncertain too, even at long wavelengths. In a magnet one shift for all transitions is crude, and those within an ion's own shell, which colour many such crystals, are missing. Local fields would lower the index and the absorption most for light polarised perpendicular to its layers. In our tests on four layered semiconductors, that index less the one within the layers was 0.2 to 0.6 too high, so a large birefringence may be half the real one, and a small one many times too small or of the wrong sign.", "A weaker band lies below the main absorption, and the onset at 1 per μm may be either's.", "The remaining notes are on the crystal's structure and ground state.", "The magnetic order is undecided, since the lowest states are too close to rank with confidence."]}, "run_times": {"this_property": ["HSE06 single point with band energies (9 atoms, 36 k-points, bands at 6 k-points, spin-polarised): 37 s on 16 vCPUs (Intel Xeon).", "r²SCAN+rVV10 single point with independent-particle optics (9 atoms, 240 k-points, 91 bands, k·p interpolation between the k-points, spin-polarised): 40 s on 16 vCPUs (Intel Xeon).", "r²SCAN+rVV10 single point with independent-particle optics (9 atoms, 240 k-points, 1 k-point for the optics, 12 empty bands, spin-polarised): 45 s on 16 vCPUs (Intel Xeon).", "Together these used 33 vCPU-minutes."]}}